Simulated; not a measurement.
{"formula": "V6CrSn", "space_group": "Pm-3", "property": "relaxed structure and formation energy", "method": {"name": "r²SCAN", "program": "dft", "known_error": "On magnetic metals in our tests, it missed measured formation enthalpies by 0.08 eV per atom and volumes by 2% on average. Its competing phases and elements may have used any of our builds. Put on one zero, their energies agreed within 0.13 meV per atom in nine of ten, but about one magnetic run in fifty ended in another state."}, "notes": ["A learned potential took the relaxation's first steps, and DFT finished it. No distortion of lower symmetry was looked for, except any that an order of spins or orbitals brings, so the crystal may be unstable against one.", "The values with spin–orbit coupling rest on a further run, with no atom moved and the spins started along c. All the others leave it out.", "The hull is built from a list of measured and predicted phases of these elements, in the same method. Most of those were relaxed by a learned potential and then loosely by DFT, which in a few left the potential's cell as it was.", "In our tests the cohesive energies of 22 transition metals missed by 0.4 eV per atom on average, and a compound carries its elements' errors in proportion.", "The states at the Fermi level are averaged over about 0.1 eV.", "Our list of phases has no other structure of this formula, so none was compared.", "r²SCAN puts the magnetic metals Cr, Fe and Co too low in energy beside many of their compounds, so one that has been made can seem unstable, most of all where that element is among its competing phases. In our tests, the formation energies of CoSb, Co₂P, Zr₂Co, HfCo₂, FeGe, FeSi and Cr₃Si lay about 0.1 to 0.2 eV per atom above measured ones, but those of Pt's alloys with Cr or Fe (CrPt₃, FePt, FePt₃ and Fe₃Pt) lay about as far below. r²SCAN puts grey tin, the reference for Sn, about 0.1 eV per atom too far below white tin, the metal (against the real difference in Mehl et al., arXiv:2010.07168). So a metal's formation energy can be about 0.1 eV too high for each Sn atom, as our fit to measured intermetallics also finds, with a wide scatter. That changes its energy above the hull only where elemental Sn is a competing phase.", "r²SCAN can give a metal moments that are too large, or that the real one lacks, and can choose the wrong order."], "values": {"formation_energy_eV_per_atom": -0.019, "energy_above_hull_meV_per_atom": 54, "cohesive_energy_eV_per_atom": 4.37, "band_gap_eV": 0.0, "states_at_fermi_level_per_eV_per_atom": 0.47, "unenhanced_sommerfeld_coefficient_mJ_per_K2_per_mol_of_atoms": 1.11, "density_g_per_cm3": 7.0, "volume_Å3_per_atom": 14.13, "magnetic_order": "ferrimagnetic", "kind_of_order_is_decided_in_this_method": true, "net_moment_μB_per_formula_unit": 0.09, "formation_energy_with_spin_orbit_eV_per_atom": -0.02, "band_gap_with_spin_orbit_eV": 0.0, "states_at_fermi_level_with_spin_orbit_per_eV_per_atom": 0.48, "dimensions_of_bonding": 3, "is_polar": false, "nearest_neighbours_Å": {"V–V": 2.28, "V–Cr": 2.67, "V–Sn": 2.73}, "neighbours": {"V": "10 V (1 at 2.28, 1 at 2.55 and 8 at 2.96 Å), 2 Cr at 2.67 Å and 2 Sn at 2.73 Å", "Cr": "12 V at 2.67 Å [distorted icosahedron]", "Sn": "12 V at 2.73 Å [icosahedron]"}, "lowest_mixture_of_other_formulas": [{"formula": "V3Sn", "space_group": "Pm-3n", "share_of_atoms": 0.5, "formation_energy_eV_per_atom": -0.147, "structure_is_from": "the Materials Project"}, {"formula": "V", "share_of_atoms": 0.375}, {"formula": "Cr", "share_of_atoms": 0.125}], "energy_above_that_mixture_meV_per_atom": 54}, "structure": {"cell": {"a": 4.835}, "sites": [["V", "6f", 0.2358, 0, 0.5], ["Cr", "1a", 0, 0, 0], ["Sn", "1b", 0.5, 0.5, 0.5]], "relaxed_in": "r²SCAN", "before_relaxation": {"source": "a guess, made by putting other elements into a known structure and scaling its cell", "space_group": "Pm-3", "cell": {"a": 4.832}, "sites": [["V", "6f", 0.2425, 0, 0.5], ["Cr", "1a", 0, 0, 0], ["Sn", "1b", 0.5, 0.5, 0.5]]}}, "notes_on_the_results": {"notes": ["The formation energy is relative to bcc V, antiferromagnetic bcc Cr and grey Sn."]}, "run_times": {"relaxation_and_ground_state": ["The learned potential PET-OMat, first guess at the structure, which DFT may not use (8 atoms): 10 s on 4 vCPUs (AMD EPYC).", "r²SCAN single point, 9 runs (8 atoms): from 8 s (5×5×5 k-mesh, spin-polarised) to 38 s (432 k-points, spin-polarised, light settings) on 4 vCPUs (AMD EPYC), summing to 3.1 min.", "r²SCAN single point, 5 runs (16 atoms, spin-polarised): from 14 s (6×6×6 k-mesh, light settings) to 51 s (432 k-points) on 16 vCPUs (AMD EPYC), summing to 1.9 min.", "r²SCAN relaxation, 2 runs (spin-polarised): 10 s (8 atoms, 432 k-points, 6 steps) and 26 s (16 atoms, 180 k-points, 5 steps) on 16 vCPUs (AMD EPYC).", "r²SCAN single point with band energies (8 atoms, 864 k-points, bands at 121 k-points, spin-polarised): 11 s on 16 vCPUs (AMD EPYC).", "r²SCAN single point with density of states (8 atoms, 250 k-points, 2,000-point k-mesh for the density of states, spin-polarised): 10 s on 16 vCPUs (AMD EPYC).", "r²SCAN+SOC single point with density of states (8 atoms, 250 k-points, 2,000-point k-mesh for the density of states): 44 s on 16 vCPUs (AMD EPYC).", "Together these used 70 vCPU-minutes."]}}